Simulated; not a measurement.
{"material": "amorphous Al₇₄P₁₆Si₁₀ oxide", "family": "silicate glasses and oxynitrides", "design": {"base": "Al", "second": "P", "second_percent": 16, "third": "Si", "third_percent": 10, "fourth": null, "fourth_percent": 0, "nitrogen": 0}, "nominal_atomic_percent": {"Al": 27.31, "O": 63.1, "P": 5.9, "Si": 3.69}, "method": "One cell of this glass, which learned potentials quenched from the melt and DFT then relaxed. One cell's values scatter about the glass's. Springs kept the hot anions from pairing. So fast a quench leaves more disorder than a real glass has, and the composition may really crystallise or unmix. VASP then calculated the cells in r²SCAN+rVV10 at one k-point, without spin. A cell counts as relaxed if no force is over 0.15 eV/Å. A learned potential proposes how the ions follow a strain or a field, and directions in which it slides are pinned. That can leave one cell's modulus a fifth too high. The moduli are Voigt's averages, an upper bound. Neighbours are counted within 1.32 times the cation's usual distance to its three nearest anions, and their means are over the cations. The mean bond length averages each kind of bond's median. The formation energy is from the elements' crystals and molecules, whose runs had their own cutoff and k-meshes, with no correction. The electrons' responses are plain r²SCAN's. The spectrum is of independent electrons on a finer mesh, with the empty bands raised by HSE06's shift. Tauc's line is fitted where α is 30,000 to 200,000 per cm, and no gap is given where it ends well below the cells' lowest transitions. The index is at 633 nm, from ε∞ in a finite field, with that spectrum's dispersion.", "check_against_measurements": {"summary": "Against measurements on dense films and bulk glasses of oxides and oxynitrides, this method's mean error, and its root-mean-square error in a change, were: density 1% low and 5% (45 cases); Young's modulus 18% low and 21% (29 cases); index 1% high and 3% (34 cases); dielectric constant κ 3% low and 37% (76 cases); Tauc gap 13% low and 23% (31 cases, and 1 with no value). Over amorphous materials of all sorts, they were 1% high and 2% for 50 bond lengths, and 1% high and 13% for 53 coordination numbers. No formation energy or thermal conductivity was compared.", "properties": {"density": {"bar": "met", "least_change_taken_as_resolved": "12%"}, "Young's modulus": {"bar": "missed, with an error in a change of 21% (23% among films), against a bar of 11% and 64% for predicting no change", "least_change_taken_as_resolved": "26%"}, "refractive index": {"bar": "missed, with an error in a change of 4.1% among films, against a bar of 3.5% and 19% for predicting no change", "least_change_taken_as_resolved": "7%"}, "dielectric constant κ": {"bar": "missed, with an error in a change of 37% (45% among films), against a bar of 15% and 90% for predicting no change", "least_change_taken_as_resolved": "45%"}, "Tauc gap": {"bar": "missed, with an error in a change of 23%, against a bar of 9% and 39% for predicting no change", "least_change_taken_as_resolved": "26%"}, "mean bond length": {"bar": "missed, with an error in a change of 2.7% among films, against a bar of 2% and 22% for predicting no change", "least_change_taken_as_resolved": "4%"}, "mean coordination number": {"bar": "missed, with an error in a change of 13% (15% among films), against a bar of 10% and 69% for predicting no change", "least_change_taken_as_resolved": "17%"}}}, "atoms_in_the_cell": {"Al": 28, "O": 63, "P": 6, "Si": 3}, "density_g_per_cm3": 2.864, "youngs_modulus_gpa": 121.343, "mean_coordination": 4.405, "mean_bond_length_angstrom": 1.756, "formation_energy_ev_per_atom": -3.055, "static_dielectric_constant": 6.349, "refractive_index": 1.598, "tauc_gap_ev": 6.324, "bulk_modulus_gpa": 79.288, "shear_modulus_gpa": 48.735, "electronic_dielectric_constant": 2.521, "hse06_gap_between_levels_at_gamma_ev": 5.816, "failures": [], "structure_from_the_learned_potential": {"cubic_cell_side_angstrom": 10.562, "positions_angstrom": {"Al": [[8.927, 5.152, 2.082], [6.734, 4.815, 7.508], [5.381, 7.149, 8.911], [10.348, 10.465, 8.0], [1.367, 0.425, 10.488], [2.456, 1.163, 7.388], [7.897, 8.033, 3.026], [1.638, 4.842, 10.123], [3.823, 9.956, 10.381], [2.228, 7.521, 10.266], [7.211, 10.349, 6.82], [4.961, 7.238, 1.049], [0.584, 7.224, 7.659], [4.13, 4.077, 7.907], [5.525, 1.878, 8.328], [8.019, 6.772, 0.136], [6.506, 5.649, 4.371], [1.935, 8.827, 6.0], [3.461, 2.773, 0.061], [6.304, 1.909, 0.817], [3.902, 4.47, 4.74], [0.774, 0.005, 3.144], [0.633, 2.751, 1.84], [0.818, 4.79, 3.929], [4.726, 7.865, 4.053], [2.392, 6.428, 2.561], [3.505, 6.656, 6.268], [8.748, 4.335, 5.113]], "O": [[8.728, 2.618, 9.37], [8.917, 7.755, 9.57], [5.313, 5.521, 8.312], [7.671, 0.96, 0.309], [3.051, 10.098, 6.803], [9.913, 0.415, 9.918], [1.732, 1.878, 5.948], [7.947, 0.211, 5.284], [9.42, 7.07, 7.274], [1.98, 6.181, 0.874], [0.199, 9.079, 2.349], [0.852, 6.748, 3.411], [0.96, 0.955, 1.613], [3.185, 4.178, 9.427], [6.874, 0.929, 8.0], [4.822, 6.148, 5.043], [4.983, 9.294, 1.081], [1.757, 7.037, 6.412], [4.241, 7.745, 7.57], [3.388, 4.813, 6.467], [4.199, 3.319, 1.65], [5.645, 0.899, 2.075], [7.2, 9.447, 2.224], [1.378, 6.601, 9.082], [6.69, 3.416, 1.643], [10.358, 4.836, 5.277], [1.78, 3.342, 0.644], [8.194, 4.908, 8.394], [5.26, 2.292, 10.052], [5.417, 4.322, 3.599], [3.988, 7.434, 10.137], [0.104, 4.399, 9.408], [2.123, 9.274, 10.468], [10.024, 0.865, 4.055], [8.024, 4.954, 3.561], [8.587, 9.42, 7.73], [5.775, 3.369, 7.427], [3.431, 8.163, 5.176], [6.99, 7.511, 7.924], [8.533, 6.923, 1.794], [9.578, 2.37, 1.057], [3.875, 7.362, 2.508], [6.378, 7.265, 10.47], [5.081, 9.566, 3.573], [6.434, 7.272, 3.627], [10.482, 4.416, 2.384], [0.884, 9.19, 4.665], [0.703, 9.017, 7.506], [8.654, 2.592, 5.236], [1.289, 2.888, 3.663], [2.603, 5.102, 3.705], [5.383, 5.52, 1.419], [7.295, 5.11, 5.868], [3.631, 2.71, 4.598], [2.335, 0.654, 3.842], [9.885, 0.916, 6.633], [1.288, 0.779, 8.637], [3.106, 0.998, 0.057], [4.649, 9.927, 8.849], [5.721, 9.562, 6.404], [3.786, 2.129, 7.88], [8.549, 5.017, 0.298], [9.139, 7.968, 4.201]], "P": [[5.761, 9.976, 2.302], [9.004, 1.552, 10.475], [2.283, 2.007, 4.523], [9.166, 1.151, 5.284], [5.398, 4.146, 2.041], [8.449, 7.899, 8.101]], "Si": [[9.112, 4.23, 9.482], [4.448, 9.372, 7.331], [0.075, 8.161, 3.672]]}}, "structure_relaxed_by_dft": {"cubic_cell_side_angstrom": 10.564, "positions_angstrom": {"Al": [[8.93, 5.156, 2.088], [6.727, 4.817, 7.511], [5.382, 7.152, 8.911], [10.351, 10.461, 8.0], [1.365, 0.426, 10.493], [2.456, 1.162, 7.388], [7.9, 8.039, 3.032], [1.639, 4.841, 10.119], [3.822, 9.96, 10.382], [2.228, 7.52, 10.264], [7.216, 10.342, 6.825], [4.969, 7.24, 1.043], [0.584, 7.215, 7.65], [4.131, 4.074, 7.908], [5.527, 1.876, 8.328], [8.025, 6.778, 0.141], [6.507, 5.649, 4.373], [1.937, 8.823, 5.998], [3.451, 2.777, 0.065], [6.305, 1.901, 0.814], [3.904, 4.469, 4.735], [0.769, 0.011, 3.148], [0.631, 2.752, 1.844], [0.814, 4.79, 3.938], [4.727, 7.865, 4.055], [2.39, 6.429, 2.558], [3.507, 6.654, 6.265], [8.743, 4.334, 5.12]], "O": [[8.735, 2.614, 9.384], [8.92, 7.758, 9.576], [5.308, 5.524, 8.313], [7.675, 0.955, 0.313], [3.046, 10.099, 6.801], [9.919, 0.421, 9.926], [1.748, 1.872, 5.941], [7.958, 0.208, 5.292], [9.417, 7.072, 7.281], [1.98, 6.175, 0.87], [0.182, 9.092, 2.346], [0.853, 6.754, 3.406], [0.96, 0.956, 1.615], [3.184, 4.173, 9.425], [6.872, 0.922, 8.002], [4.822, 6.151, 5.041], [4.978, 9.297, 1.078], [1.759, 7.028, 6.404], [4.241, 7.746, 7.572], [3.399, 4.81, 6.462], [4.191, 3.351, 1.639], [5.649, 0.895, 2.074], [7.19, 9.444, 2.23], [1.382, 6.599, 9.077], [6.686, 3.41, 1.639], [10.355, 4.841, 5.288], [1.772, 3.34, 0.639], [8.181, 4.907, 8.404], [5.261, 2.294, 10.052], [5.415, 4.33, 3.59], [3.988, 7.435, 10.138], [0.106, 4.4, 9.399], [2.122, 9.275, 10.477], [10.034, 0.871, 4.069], [8.022, 4.95, 3.563], [8.595, 9.423, 7.738], [5.781, 3.367, 7.433], [3.436, 8.169, 5.18], [6.991, 7.523, 7.928], [8.534, 6.922, 1.803], [9.576, 2.365, 1.069], [3.883, 7.352, 2.503], [6.383, 7.265, 10.466], [5.073, 9.564, 3.57], [6.439, 7.277, 3.639], [10.485, 4.415, 2.392], [0.893, 9.198, 4.658], [0.702, 9.011, 7.499], [8.663, 2.591, 5.244], [1.29, 2.891, 3.668], [2.598, 5.11, 3.711], [5.416, 5.532, 1.423], [7.289, 5.106, 5.873], [3.631, 2.715, 4.583], [2.338, 0.658, 3.831], [9.894, 0.917, 6.639], [1.289, 0.774, 8.637], [3.106, 1.0, 0.055], [4.644, 9.929, 8.848], [5.726, 9.559, 6.401], [3.789, 2.126, 7.879], [8.563, 5.021, 0.304], [9.14, 7.977, 4.21]], "P": [[5.753, 9.975, 2.301], [9.007, 1.55, 10.488], [2.289, 2.006, 4.515], [9.172, 1.153, 5.294], [5.403, 4.155, 2.033], [8.45, 7.902, 8.11]], "Si": [[9.115, 4.231, 9.485], [4.448, 9.375, 7.326], [0.073, 8.167, 3.671]]}}, "run_times": ["melt and quench on the learned potential PET-MAD-S 1.6 (with VASP's single points, to correct its pressure), 6 runs (100 to 103 atoms): 5,012 to 8,479 s each on 4 vCPUs (AMD EPYC).", "r²SCAN+rVV10 relaxation in VASP, 6 runs (100 to 103 atoms): 224 to 359 s each on 16 vCPUs (AMD EPYC, Intel Xeon).", "r²SCAN response to a field in VASP, 4 runs (100 to 103 atoms): 802 to 1,110 s each on 16 vCPUs (AMD EPYC).", "r²SCAN+rVV10 force constants in VASP, 4 runs (100 to 103 atoms): 434 to 740 s each on 16 vCPUs (AMD EPYC, Intel Xeon).", "r²SCAN+rVV10 elastic constants in VASP, 6 runs (100 to 103 atoms): 522 to 833 s each on 16 vCPUs (AMD EPYC, Intel Xeon).", "HSE06 levels in VASP, 4 runs (100 to 103 atoms): 85 to 148 s each on 16 vCPUs (AMD EPYC, Intel Xeon).", "r²SCAN optical spectrum in VASP, 4 runs (100 to 103 atoms): 532 to 639 s each on 16 vCPUs (AMD EPYC, Intel Xeon)."]}